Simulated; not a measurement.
{"formula": "KBr", "space_group": "Fm-3m", "property": "relaxed structure and ground state", "method": {"name": "PBEsol", "program": "dft", "in_general": "The crystal is relaxed with density functional theory in a plane-wave PAW code, using PBEsol, a GGA functional, with spin. DFT starts from a learned potential's guess (PET-MAD or PET-OMat) where that lies near the starting structure, and from the starting structure too where the guess goes far. A few collinear magnetic orders are tried wherever a moment survives, and the relaxation keeps the starting symmetry unless such an order lowers it. All this is at 0 K, for perfectly ordered crystals, without zero-point energy, spin–orbit coupling, a Hubbard U or long-range dispersion forces."}, "values": {"volume_Å3_per_atom": 35.14, "density_g_per_cm3": 2.81, "formation_energy_eV_per_atom": -1.742, "band_gap_eV": 4.34, "least_direct_gap_eV": 4.34, "magnetic_order": "none"}, "structure": {"cell": {"a": 6.551}, "sites": [["K", "4a", 0, 0, 0], ["Br", "4b", 0.5, 0.5, 0.5]], "relaxed_in": "PBEsol", "starting_structure": "a measured one from the Crystallography Open Database", "before_relaxation": {"space_group": "Fm-3m", "cell": {"a": 6.585}, "sites": [["K", "4a", 0, 0, 0], ["Br", "4b", 0.5, 0.5, 0.5]]}}, "measured": ["Measured at an unlisted temperature: a = 6.600 Å (Wyckoff, Crystal Structures, volume 1, 1963; COD 9008650). The relaxed volume is 2.2% smaller.", "The calculation began from the structure of COD 9009734 (the Crystallography Open Database).", "That cell is probably in kX units, and so 0.2% too short, which makes its volume 0.6% too small."], "notes_on_the_results": {"notes": ["Relaxed KBr: space group Fm-3m, 2 atoms in the primitive cell, 35.14 Å³ per atom, 2.81 g/cm³", "Neighbours: K has 6 Br at 3.28 Å [KBr₆ octahedron]. Br has 6 K at 3.28 Å.", "Formation energy: −1.742 eV per atom, from bcc K (space group Im-3m) and solid Br₂ (space group Cmce).", "Magnetism: no moments survive from a start with parallel spins.", "Band gap (PBEsol): 4.34 eV, direct, at Γ."]}, "run_times": {"this_calculation": ["PBEsol single point (2 atoms, 5×5×5 k-mesh, spin-polarised): 1 s on 4 vCPUs (Intel Xeon).", "PBEsol relaxation, 2 runs (2 atoms): 2 s (5×5×5 k-mesh, 5 steps) and 2 s (8×8×8 k-mesh, 2 steps) on 4 vCPUs (Intel Xeon).", "PBEsol single point with band energies, 2 runs (2 atoms, 5×5×5 k-mesh): 1 s (bands at 47 k-points) and 1 s (bands at 2 k-points) on 4 vCPUs (Intel Xeon).", "Together these used 28 vCPU-seconds."]}}